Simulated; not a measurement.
{"formula": "KAg2SbS4", "space_group": "I-42m", "property": "pair of antisites", "of": {"defect": "two of Ag, K and Sb on each other's sites", "charge": 0}, "method": {"name": "r²SCAN+rVV10 supercell, relaxed in a fixed cell", "program": "dft", "known_error": "It wasn't checked against measurement; in our tests larger cells changed it by up to 0.52 eV, and may change it by more where the two atoms aren't neighbours or leave their sites."}, "notes": ["Only the neutral defect was calculated, though in a crystal with a gap a charged one may cost less.", "The values leave out spin–orbit coupling.", "The remaining notes are on the crystal's structure and ground state.", "r²SCAN+rVV10 puts Cu's and Ag's filled d levels too high, so such a compound's gap is typically 0.6 to 1.1 eV too narrow, and can close."], "structure": {"cell": {"a": 6.865, "c": 8.349}, "sites": [["K", "2a", 0, 0, 0], ["Ag", "4d", 0, 0.5, 0.25], ["Sb", "2b", 0, 0, 0.5], ["S", "8i", 0.1996, 0.1996, 0.3409]], "relaxed_in": "r²SCAN+rVV10", "starting_structure": "a measured one from the Crystallography Open Database"}, "values": {"energy_to_exchange_two_nearby_atoms_eV": null}, "ground_state": {"method": "r²SCAN+rVV10", "program": "dft", "energy_above_hull_meV_per_atom": 8, "magnetic_order": "none"}, "notes_on_the_results": {"notes": ["Its energy isn't settled. Of the 29 atoms over 5.1 Å away, it moves 1 by more than the 0.5 Å that is allowed. The largest such move is Ag's 0.64 Å, so the supercell may be too small for it, or the crystal unstable. In a supercell of 64 atoms that repeats every 12.8 Å, the calculation gave 1.08 eV for the exchange of Ag–K (4.02 Å). The swap is set against the supercell relaxed without it, which lies 0.07 eV under the undistorted crystal. A lone swap's energy in this crystal may be very different, so nothing here counts as a value. A learned potential (PET-OMat) gave DFT its first guess."]}, "run_times": {"this_property": ["The learned potential PET-OMat, relaxations of a supercell with an antisite pair (64 atoms, 3 defect positions): 78 s on 16 vCPUs (AMD EPYC).", "r²SCAN+rVV10 relaxation in a fixed cell (64 atoms, 2×2×2 k-mesh, 15 steps): 9 s on one H100 GPU.", "r²SCAN+rVV10 relaxation in a fixed cell (64 atoms, 2×2×2 k-mesh, 6 steps): 53 s on 16 vCPUs (AMD EPYC).", "r²SCAN+rVV10 single point, 3 runs: from 5 s (8 atoms, 4×4×4 k-mesh) to 3.5 min (64 atoms, 2×2×2 k-mesh, spin-polarised) on 4 vCPUs, summing to 5.5 min.", "r²SCAN+rVV10 single point (64 atoms, 3×3×3 k-mesh): 74 s on 16 vCPUs (AMD EPYC).", "r²SCAN+rVV10 single point (64 atoms, 3×3×3 k-mesh): 7 s on one H100 GPU.", "Together these used 77 vCPU-minutes and 16 s of an H100.", "Its runs, timed or not, include those on the perfect crystal."]}}